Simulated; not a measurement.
{"formula": "NdSbO4", "space_group": "P2_1/c", "property": "shifts of the vibrations at Γ with pressure", "method": {"name": "harmonic modes at Γ, from force constants by perturbation theory in r²SCAN, in cells with 2% less and more volume, with the shape and atoms relaxed", "program": "Our DFT code, with our own scripts for the modes and their slopes", "known_error": "In our tests on 14 insulators without moments, half of 62 measured slopes, all under 10 cm⁻¹ per GPa, were met within 0.4, and nine in ten within 1.1."}, "notes": ["A Grüneisen parameter is −d ln ν/d ln V, and a slope is that times the frequency over the bulk modulus, both at zero pressure and 0 K.", "In our tests, two codes' Grüneisen parameters differed by up to 0.15 for lines above 170 cm⁻¹, and mostly by up to 0.4 for those from 90 to 150, and none under 90 was compared. For a line near 90 cm⁻¹ that pressure softens fast, they were −5.9 and −4.4.", "Polar modes are taken at their transverse frequencies.", "The cell's angles change too, so the axes' changes needn't add up to the volume's.", "Our tests of these vibrations against measurement had no crystal with a partly filled 4f shell in the core.", "The values leave out spin–orbit coupling.", "The remaining notes are on the crystal's structure and ground state.", "Nd is calculated as trivalent, with its 4f electrons held in the core, so their moment and levels are left out. Its PAW file is pslibrary's, regenerated with an added f projector that was set by agreement with VASP.", "The gap in r²SCAN is usually too narrow, but the 4f levels that are left out, above all Pr's and Tb's, can really lie inside a wide gap, and make the real one narrower still.", "The ground state's values with spin–orbit coupling are our DFT code's without it, plus the changes that VASP finds in r²SCAN, since our DFT code can't add it with our PAW files that hold 4f electrons in the core."], "caution": "The crystal's structure or ground state is in some doubt; see the notes after the results.", "values": {"highest_mode_slope_cm-1_per_GPa": 5.8, "highest_mode_gruneisen_parameter": 1.18, "least_gruneisen_parameter_of_modes_from_50_cm-1": 0.1, "modes": [{"frequency_cm-1": 65, "symmetry": "Bg", "allowed_in": "Raman", "gruneisen_parameter": 2.3, "slope_cm-1_per_GPa": 1.0, "kinetic_energy_and_motion": "Nd 80%"}, {"frequency_cm-1": 85, "symmetry": "Au", "allowed_in": "infrared", "gruneisen_parameter": 3.4, "slope_cm-1_per_GPa": 1.9, "kinetic_energy_and_motion": "Nd 87%"}, {"frequency_cm-1": 97, "symmetry": "Ag", "allowed_in": "Raman", "gruneisen_parameter": 1.2, "slope_cm-1_per_GPa": 0.8, "kinetic_energy_and_motion": "Nd 58%, Sb 33%"}, {"frequency_cm-1": 102, "symmetry": "Ag", "allowed_in": "Raman", "gruneisen_parameter": 2.5, "slope_cm-1_per_GPa": 1.7, "kinetic_energy_and_motion": "Nd 86%"}, {"frequency_cm-1": 105, "symmetry": "Bg", "allowed_in": "Raman", "gruneisen_parameter": 1.0, "slope_cm-1_per_GPa": 0.7, "kinetic_energy_and_motion": "Sb 34%, O 33%, Nd 32%"}, {"frequency_cm-1": 111, "symmetry": "Bu", "allowed_in": "infrared", "gruneisen_parameter": 2.3, "slope_cm-1_per_GPa": 1.7, "kinetic_energy_and_motion": "Nd 46%, O 35%, Sb 19%"}, {"frequency_cm-1": 138, "symmetry": "Ag", "allowed_in": "Raman", "gruneisen_parameter": 1.6, "slope_cm-1_per_GPa": 1.4, "kinetic_energy_and_motion": "Nd 93%"}, {"frequency_cm-1": 142, "symmetry": "Bu", "allowed_in": "infrared", "gruneisen_parameter": 0.9, "slope_cm-1_per_GPa": 0.8, "kinetic_energy_and_motion": "Nd 88%"}, {"frequency_cm-1": 146, "symmetry": "Bg", "allowed_in": "Raman", "gruneisen_parameter": 1.4, "slope_cm-1_per_GPa": 1.3, "kinetic_energy_and_motion": "Nd 55%, Sb 35%"}, {"frequency_cm-1": 147, "symmetry": "Bu", "allowed_in": "infrared", "gruneisen_parameter": 2.3, "slope_cm-1_per_GPa": 2.2, "kinetic_energy_and_motion": "Nd 57%, Sb 28%, O 15%"}, {"frequency_cm-1": 149, "symmetry": "Ag", "allowed_in": "Raman", "gruneisen_parameter": 1.0, "slope_cm-1_per_GPa": 1.0, "kinetic_energy_and_motion": "Sb 59%, Nd 30%"}, {"frequency_cm-1": 152, "symmetry": "Au", "allowed_in": "infrared", "gruneisen_parameter": 0.1, "slope_cm-1_per_GPa": 0.1, "kinetic_energy_and_motion": "O 52%, Nd 36%"}, {"frequency_cm-1": 159, "symmetry": "Ag", "allowed_in": "Raman", "gruneisen_parameter": 0.7, "slope_cm-1_per_GPa": 0.7, "kinetic_energy_and_motion": "Sb 67%, O 21%"}, {"frequency_cm-1": 169, "symmetry": "Au", "allowed_in": "infrared", "gruneisen_parameter": 0.7, "slope_cm-1_per_GPa": 0.7, "kinetic_energy_and_motion": "O 64%, Sb 29%"}, {"frequency_cm-1": 171, "symmetry": "Bg", "allowed_in": "Raman", "gruneisen_parameter": 0.99, "slope_cm-1_per_GPa": 1.1, "kinetic_energy_and_motion": "Nd 44%, O 42%"}, {"frequency_cm-1": 183, "symmetry": "Ag", "allowed_in": "Raman", "gruneisen_parameter": 1.14, "slope_cm-1_per_GPa": 1.4, "kinetic_energy_and_motion": "Sb 55%, O 40%"}, {"frequency_cm-1": 189, "symmetry": "Au", "allowed_in": "infrared", "gruneisen_parameter": 0.86, "slope_cm-1_per_GPa": 1.1, "kinetic_energy_and_motion": "Nd 86%"}, {"frequency_cm-1": 191, "symmetry": "Bg", "allowed_in": "Raman", "gruneisen_parameter": 1.89, "slope_cm-1_per_GPa": 2.4, "kinetic_energy_and_motion": "O 52%, Nd 32%, Sb 16%"}, {"frequency_cm-1": 213, "symmetry": "Au", "allowed_in": "infrared", "gruneisen_parameter": 0.77, "slope_cm-1_per_GPa": 1.1, "kinetic_energy_and_motion": "O 41%, Sb 40%, Nd 19%"}, {"frequency_cm-1": 214, "symmetry": "Bu", "allowed_in": "infrared", "gruneisen_parameter": 0.84, "slope_cm-1_per_GPa": 1.2, "kinetic_energy_and_motion": "O 73%, Sb 21%"}, {"frequency_cm-1": 220, "symmetry": "Ag", "allowed_in": "Raman", "gruneisen_parameter": 0.46, "slope_cm-1_per_GPa": 0.7, "kinetic_energy_and_motion": "O 90%"}, {"frequency_cm-1": 223, "symmetry": "Au", "allowed_in": "infrared", "gruneisen_parameter": 0.34, "slope_cm-1_per_GPa": 0.5, "kinetic_energy_and_motion": "O 73%, Sb 26%"}, {"frequency_cm-1": 226, "symmetry": "Bu", "allowed_in": "infrared", "gruneisen_parameter": 0.27, "slope_cm-1_per_GPa": 0.4, "kinetic_energy_and_motion": "O 51%, Sb 49%"}, {"frequency_cm-1": 231, "symmetry": "Bg", "allowed_in": "Raman", "gruneisen_parameter": 1.05, "slope_cm-1_per_GPa": 1.6, "kinetic_energy_and_motion": "Sb 57%, O 32%"}, {"frequency_cm-1": 271, "symmetry": "Bg", "allowed_in": "Raman", "gruneisen_parameter": 1.35, "slope_cm-1_per_GPa": 2.4, "kinetic_energy_and_motion": "O 36%, Sb 35%, Nd 29%"}, {"frequency_cm-1": 273, "symmetry": "Bu", "allowed_in": "infrared", "gruneisen_parameter": 0.61, "slope_cm-1_per_GPa": 1.1, "kinetic_energy_and_motion": "O 79%, Sb 20%"}, {"frequency_cm-1": 278, "symmetry": "Au", "allowed_in": "infrared", "gruneisen_parameter": 1.02, "slope_cm-1_per_GPa": 1.9, "kinetic_energy_and_motion": "Sb 48%, O 48%"}, {"frequency_cm-1": 279, "symmetry": "Ag", "allowed_in": "Raman", "gruneisen_parameter": 1.12, "slope_cm-1_per_GPa": 2.0, "kinetic_energy_and_motion": "O 84%"}, {"frequency_cm-1": 292, "symmetry": "Bg", "allowed_in": "Raman", "gruneisen_parameter": 0.93, "slope_cm-1_per_GPa": 1.8, "kinetic_energy_and_motion": "O 64%, Sb 26%"}, {"frequency_cm-1": 297, "symmetry": "Bu", "allowed_in": "infrared", "gruneisen_parameter": 1.3, "slope_cm-1_per_GPa": 2.5, "kinetic_energy_and_motion": "O 68%, Sb 29%"}, {"frequency_cm-1": 304, "symmetry": "Bu", "allowed_in": "infrared", "gruneisen_parameter": 0.76, "slope_cm-1_per_GPa": 1.5, "kinetic_energy_and_motion": "O 85%"}, {"frequency_cm-1": 310, "symmetry": "Ag", "allowed_in": "Raman", "gruneisen_parameter": 1.34, "slope_cm-1_per_GPa": 2.7, "kinetic_energy_and_motion": "O 94%"}, {"frequency_cm-1": 313, "symmetry": "Au", "allowed_in": "infrared", "gruneisen_parameter": 1.0, "slope_cm-1_per_GPa": 2.0, "kinetic_energy_and_motion": "Sb 54%, O 36%"}, {"frequency_cm-1": 332, "symmetry": "Au", "allowed_in": "infrared", "gruneisen_parameter": 1.26, "slope_cm-1_per_GPa": 2.7, "kinetic_energy_and_motion": "O 92%"}, {"frequency_cm-1": 336, "symmetry": "Bg", "allowed_in": "Raman", "gruneisen_parameter": 1.01, "slope_cm-1_per_GPa": 2.2, "kinetic_energy_and_motion": "O 92%"}, {"frequency_cm-1": 346, "symmetry": "Bu", "allowed_in": "infrared", "gruneisen_parameter": 1.27, "slope_cm-1_per_GPa": 2.9, "kinetic_energy_and_motion": "O 90%"}, {"frequency_cm-1": 356, "symmetry": "Ag", "allowed_in": "Raman", "gruneisen_parameter": 1.62, "slope_cm-1_per_GPa": 3.8, "kinetic_energy_and_motion": "O 91%"}, {"frequency_cm-1": 367, "symmetry": "Ag", "allowed_in": "Raman", "gruneisen_parameter": 1.01, "slope_cm-1_per_GPa": 2.4, "kinetic_energy_and_motion": "O 79%, Sb 17%"}, {"frequency_cm-1": 373, "symmetry": "Au", "allowed_in": "infrared", "gruneisen_parameter": 1.46, "slope_cm-1_per_GPa": 3.5, "kinetic_energy_and_motion": "O 80%, Sb 19%"}, {"frequency_cm-1": 375, "symmetry": "Bg", "allowed_in": "Raman", "gruneisen_parameter": 1.11, "slope_cm-1_per_GPa": 2.7, "kinetic_energy_and_motion": "O 90%"}, {"frequency_cm-1": 377, "symmetry": "Ag", "allowed_in": "Raman", "gruneisen_parameter": 1.41, "slope_cm-1_per_GPa": 3.5, "kinetic_energy_and_motion": "O 93%"}, {"frequency_cm-1": 405, "symmetry": "Bu", "allowed_in": "infrared", "gruneisen_parameter": 1.45, "slope_cm-1_per_GPa": 3.8, "kinetic_energy_and_motion": "O 88%"}, {"frequency_cm-1": 410, "symmetry": "Au", "allowed_in": "infrared", "gruneisen_parameter": 0.99, "slope_cm-1_per_GPa": 2.6, "kinetic_energy_and_motion": "O 98%"}, {"frequency_cm-1": 427, "symmetry": "Bg", "allowed_in": "Raman", "gruneisen_parameter": 1.1, "slope_cm-1_per_GPa": 3.1, "kinetic_energy_and_motion": "O 83%, Sb 16%"}, {"frequency_cm-1": 433, "symmetry": "Bu", "allowed_in": "infrared", "gruneisen_parameter": 0.8, "slope_cm-1_per_GPa": 2.2, "kinetic_energy_and_motion": "O 97%"}, {"frequency_cm-1": 436, "symmetry": "Bg", "allowed_in": "Raman", "gruneisen_parameter": 1.01, "slope_cm-1_per_GPa": 2.9, "kinetic_energy_and_motion": "O 90%"}, {"frequency_cm-1": 441, "symmetry": "Au", "allowed_in": "infrared", "gruneisen_parameter": 1.2, "slope_cm-1_per_GPa": 3.4, "kinetic_energy_and_motion": "O 92%"}, {"frequency_cm-1": 457, "symmetry": "Bg", "allowed_in": "Raman", "gruneisen_parameter": 1.01, "slope_cm-1_per_GPa": 3.0, "kinetic_energy_and_motion": "O 87%"}, {"frequency_cm-1": 457, "symmetry": "Ag", "allowed_in": "Raman", "gruneisen_parameter": 0.94, "slope_cm-1_per_GPa": 2.8, "kinetic_energy_and_motion": "O 98%"}, {"frequency_cm-1": 474, "symmetry": "Au", "allowed_in": "infrared", "gruneisen_parameter": 1.57, "slope_cm-1_per_GPa": 4.8, "kinetic_energy_and_motion": "O 94%"}, {"frequency_cm-1": 491, "symmetry": "Ag", "allowed_in": "Raman", "gruneisen_parameter": 1.36, "slope_cm-1_per_GPa": 4.3, "kinetic_energy_and_motion": "O 94%"}, {"frequency_cm-1": 514, "symmetry": "Bu", "allowed_in": "infrared", "gruneisen_parameter": 1.44, "slope_cm-1_per_GPa": 4.8, "kinetic_energy_and_motion": "O 92%"}, {"frequency_cm-1": 530, "symmetry": "Ag", "allowed_in": "Raman", "gruneisen_parameter": 1.44, "slope_cm-1_per_GPa": 5.0, "kinetic_energy_and_motion": "O 97%; stretches Sb–O"}, {"frequency_cm-1": 538, "symmetry": "Bg", "allowed_in": "Raman", "gruneisen_parameter": 1.24, "slope_cm-1_per_GPa": 4.3, "kinetic_energy_and_motion": "O 95%; stretches Sb–O"}, {"frequency_cm-1": 550, "symmetry": "Bu", "allowed_in": "infrared", "gruneisen_parameter": 1.3, "slope_cm-1_per_GPa": 4.7, "kinetic_energy_and_motion": "O 96%; stretches Sb–O"}, {"frequency_cm-1": 558, "symmetry": "Bg", "allowed_in": "Raman", "gruneisen_parameter": 1.34, "slope_cm-1_per_GPa": 4.9, "kinetic_energy_and_motion": "O 95%; stretches Sb–O"}, {"frequency_cm-1": 566, "symmetry": "Au", "allowed_in": "infrared", "gruneisen_parameter": 1.1, "slope_cm-1_per_GPa": 4.0, "kinetic_energy_and_motion": "O 97%; stretches Sb–O"}, {"frequency_cm-1": 602, "symmetry": "Bg", "allowed_in": "Raman", "gruneisen_parameter": 1.45, "slope_cm-1_per_GPa": 5.7, "kinetic_energy_and_motion": "O 97%; stretches Sb–O"}, {"frequency_cm-1": 614, "symmetry": "Au", "allowed_in": "infrared", "gruneisen_parameter": 1.37, "slope_cm-1_per_GPa": 5.5, "kinetic_energy_and_motion": "O 97%; stretches Sb–O"}, {"frequency_cm-1": 654, "symmetry": "Ag", "allowed_in": "Raman", "gruneisen_parameter": 1.56, "slope_cm-1_per_GPa": 6.6, "kinetic_energy_and_motion": "O 96%; stretches Sb–O"}, {"frequency_cm-1": 665, "symmetry": "Bu", "allowed_in": "infrared", "gruneisen_parameter": 1.4, "slope_cm-1_per_GPa": 6.1, "kinetic_energy_and_motion": "O 96%; stretches Sb–O"}, {"frequency_cm-1": 676, "symmetry": "Au", "allowed_in": "infrared", "gruneisen_parameter": 1.45, "slope_cm-1_per_GPa": 6.4, "kinetic_energy_and_motion": "O 96%; stretches Sb–O"}, {"frequency_cm-1": 677, "symmetry": "Ag", "allowed_in": "Raman", "gruneisen_parameter": 1.41, "slope_cm-1_per_GPa": 6.2, "kinetic_energy_and_motion": "O 96%; stretches Sb–O"}, {"frequency_cm-1": 680, "symmetry": "Bg", "allowed_in": "Raman", "gruneisen_parameter": 1.25, "slope_cm-1_per_GPa": 5.5, "kinetic_energy_and_motion": "O 95%; stretches Sb–O"}, {"frequency_cm-1": 697, "symmetry": "Bu", "allowed_in": "infrared", "gruneisen_parameter": 1.09, "slope_cm-1_per_GPa": 5.0, "kinetic_energy_and_motion": "O 96%; stretches Sb–O"}, {"frequency_cm-1": 720, "symmetry": "Ag", "allowed_in": "Raman", "gruneisen_parameter": 1.01, "slope_cm-1_per_GPa": 4.8, "kinetic_energy_and_motion": "O 94%; stretches Sb–O"}, {"frequency_cm-1": 739, "symmetry": "Bu", "allowed_in": "infrared", "gruneisen_parameter": 1.19, "slope_cm-1_per_GPa": 5.7, "kinetic_energy_and_motion": "O 98%; stretches Sb–O"}, {"frequency_cm-1": 758, "symmetry": "Au", "allowed_in": "infrared", "gruneisen_parameter": 1.1, "slope_cm-1_per_GPa": 5.4, "kinetic_energy_and_motion": "O 98%; stretches Sb–O"}, {"frequency_cm-1": 759, "symmetry": "Bg", "allowed_in": "Raman", "gruneisen_parameter": 1.18, "slope_cm-1_per_GPa": 5.8, "kinetic_energy_and_motion": "O 99%; stretches Sb–O"}], "bulk_modulus_GPa": 154, "percent_change_of_axes_for_1_percent_of_volume": {"a": 0.5, "b": 0.23, "c": 0.29}}, "structure": {"cell": {"a": 7.678, "b": 5.52, "c": 7.675, "beta": 100.36}, "sites": [["Nd", "4e", 0.1508, 0.2258, 0.3994], ["Sb", "4e", 0.3365, 0.7317, 0.1987], ["O", "4e", 0.1203, 0.5237, 0.1735], ["O", "4e", 0.1729, 0.5032, 0.6298], ["O", "4e", 0.3325, 0.6417, 0.9452], ["O", "4e", 0.4398, 0.0886, 0.7968]], "relaxed_in": "r²SCAN", "starting_structure": "a calculated one from the Materials Project"}, "ground_state": {"method": "r²SCAN", "program": "our DFT code", "energy_above_hull_meV_per_atom": 0, "magnetic_order_without_4f_moments": "none"}, "notes_on_the_results": {"notes": ["A separate calculation of its harmonic spectrum, by frozen waves, found no imaginary mode at its own wavevectors.", "The remaining notes are on the crystal's structure and ground state.", "Learned potentials relaxed some other structures of this formula and put them higher, and DFT didn't calculate them, so one may still be lower."]}, "run_times": {"this_property": ["Our DFT code, r²SCAN relaxation in a fixed cell, 7 runs (24 atoms, 120 k-points): from 14 s (4 steps) to 44 s (2 steps) on 16 vCPUs, summing to 2.9 min.", "Our DFT code, r²SCAN DFPT Γ-point phonons with their ground state, 3 runs (24 atoms, 32 k-points): 13 to 16 min each on 16 vCPUs (Intel Xeon), summing to 43 min.", "Together these used 12 vCPU-hours."]}}